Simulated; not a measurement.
{"formula": "SrBr2", "space_group": "Pnma", "property": "band gap", "method": {"name": "HSE06, without phonons or spin–orbit coupling, but for the values that name the coupling", "program": "dft", "known_error": "In our tests on ten ionic halides to which it gave 4 to 6 eV, HSE06 was 1.1 to 2.6 eV narrower than the measured band gap."}, "notes": ["The remaining notes are on the crystal's structure and ground state.", "A real form can lie above another if it is made at high pressure or temperature. DFT can also misrank two forms, as r²SCAN puts rutile above anatase, and hcp Co above bcc."], "values": {"band_gap_eV": 5.69, "gap_type": "direct", "valence_top_at": "Γ", "conduction_bottom_at": "Γ", "least_direct_gap_eV": 5.69, "band_gap_with_spin_orbit_eV": 5.62}, "structure": {"cell": {"a": 11.279, "b": 4.675, "c": 7.753}, "sites": [["Sr", "4c", 0.1684, 0.25, 0.1377], ["Br", "4c", 0.3781, 0.25, 0.8833], ["Br", "4c", 0.3905, 0.25, 0.3817]], "relaxed_in": "r²SCAN+rVV10", "starting_structure": "a calculated one from the Materials Project"}, "ground_state": {"method": "r²SCAN+rVV10", "program": "dft", "energy_above_hull_meV_per_atom": 12, "band_gap_eV": 5.08, "magnetic_order": "none"}, "notes_on_the_results": {"notes": ["The gap with spin–orbit coupling is HSE06's, less the 0.07 eV that the coupling takes from the gap in r²SCAN on this structure.", "The remaining notes are on the crystal's structure and ground state.", "The crystal lies 12 meV per atom above another structure of this formula, a measured one (COD 1535424) in space group P4/n."]}, "run_times": {"this_property": ["HSE06 single point with band energies (12 atoms, 16 k-points, bands at 5 k-points): 19 s on 16 vCPUs (AMD EPYC).", "r²SCAN single point, 2 runs (12 atoms): 7 s (30 k-points) and 11 s (96 k-points) on 4 vCPUs (AMD EPYC).", "r²SCAN single point with band energies (12 atoms, 30 k-points, bands at 62 k-points): 11 s on 16 vCPUs (AMD EPYC).", "r²SCAN single point with band energies (12 atoms, 30 k-points, bands at 10 k-points): 11 s on 4 vCPUs (AMD EPYC).", "r²SCAN+SOC single point with band energies (12 atoms, 30 k-points, with a search for the band edges over many further k-points): 14 s on 16 vCPUs (AMD EPYC).", "Together these used 14 vCPU-minutes.", "Of these, the runs added for a study of the band edges with spin–orbit coupling (methods run: r²SCAN, r²SCAN+SOC) used 8.6 vCPU-minutes.", "A calculation may also rest on runs that weren't added for it."]}}